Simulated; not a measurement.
{"material": "amorphous SiO₂/largely crystalline HfO₂ with an oxide layer of 50% Ag and 50% V", "family": "dipole layers between amorphous silica and largely crystalline hafnia", "design": {"dopant": "Ag", "codopant": "V", "share": 50}, "added_cations_1e14_per_cm2": {"Ag": 3.63, "V": 3.63}, "method": "Learned potentials made this structure. NEP89 quenched the two films, and PET-MAD relaxed them, and then, with every mass set to 25 u, melted the middle of the stack at 5000 K, held it at 3200 K for 4.5 ps, cooled it to 1400 K in 9 ps and then to 100 K, and relaxed it. r²SCAN at 500 eV (PAW, Γ point, dipole correction) then relaxed it for up to 12 steps, towards 0.12 eV/Å. Atoms tagged 0 stayed where the potentials put them, and those tagged 2 moved as one body. The undoped stacks' and crystalline oxides' values were calculated beforehand in the DFT code, with the same PAW files. A threshold shift is the vacuum step of a blank, which is the same stack with a layer of HfO₂, less this stack's.", "check_against_measurements": "This method missed its check: for six elements, differences between mean shifts were 0.32 V off, where 0.25 was allowed and predicting no change gives 0.44. That supports a large change's direction, and not its size. The other quantities are unchecked. No measured shift was compared for Ag. No measured shift was compared for V.", "limits": "There is no silicon channel, gate metal or fixed charge, and the layer was put at the interface by hand. The potentials have no explicit long-range electrostatics. PET-MAD's energies favour large dipoles more than r²SCAN's do, so it probably exaggerates differences between layers. The slab's free faces can set its gap. The melt's height is fixed by an assumed volume for each oxide, which the added thickness mostly repeats.", "note": "This is one small glass. Its step scatters from glass to glass by 0.6 to 1.2 V, depending on the layer, so only the mean of many is a prediction. A state's shares are as the DFT code divides it among the atoms, and another division would give other shares.", "zero_of_the_shifts": "The blank only adds HfO₂ to HfO₂, which should shift nothing, yet its vacuum step lies 0.26 ± 0.05 V from that of the stack with no layer, for an unknown cause. So the zero of these shifts is unsure by about that much, and those from the blank were mostly more negative than the measured ones.", "threshold_shift_of_all_cells_V": {"mean": -0.588, "standard_error": 0.077, "cells": 123, "mean_from_the_stack_with_no_layer": -0.32}, "r2SCAN": {"vacuum_step_hafnia_less_silica_eV": -1.118, "slab_gap_eV": 1.885, "highest_filled_state_shares": {"Si": 0.01, "O": 0.43, "Hf": 0.02, "V": 0.0, "Ag": 0.54}, "lowest_empty_state_shares": {"Si": 0.01, "O": 0.26, "Hf": 0.02, "V": 0.7, "Ag": 0.03}, "threshold_shift_V": -0.974, "largest_force_left_eV_per_angstrom": 0.217, "dopants": {"Ag": {"effective_coordination_number": 3.33, "oxygen_bond_angstrom": 2.335, "share_of_its_oxygens_on_Si": 0.25, "share_of_its_oxygens_on_Hf": 0.58}, "V": {"effective_coordination_number": 3.67, "oxygen_bond_angstrom": 1.707, "share_of_its_oxygens_on_Si": 0.2, "share_of_its_oxygens_on_Hf": 0.53}}, "Si_O_Si_bridges": 45, "oxygens_on_one_Si": 5, "O_O_bonds": 0}, "structure_from_the_learned_potentials": {"cell_angstrom": [10.5, 10.5, 29.0], "elements": "Si O Si Si Si O O O O Si O O Si O O O O O Si O O Si O O Si Si O Si O Si O O O O Si O O Si O Si O O O Si Si O Si Si Si O Si O O O Si O O O O O O O O Si O O O O O Si O O O Hf Hf Hf Hf Hf Hf O Hf O Hf O O O O O Hf Hf O O O O Hf O O O Hf O O O O O Hf O O O O Hf Hf Hf Hf O O O O O O O O Hf O Hf O O O Hf O O O O Hf O O O O Hf O Hf O O Hf O V O Ag O O Ag O O Ag O V Ag V O O O V O O O", "tags": "11110110001110111110001100100110001001000111100100111100011001000011011112122121111121212221122221111212121121221211221111211221112211222222122211111111111111111111", "positions_angstrom": [[9.388, 8.546, 12.608], [9.269, 10.037, 11.981], [6.453, 7.453, 12.923], [2.297, 7.257, 9.339], [8.864, 7.868, 6.244], [10.319, 1.93, 11.654], [2.348, 8.2, 10.698], [5.533, 2.681, 6.582], [7.373, 4.471, 5.942], [2.384, 2.802, 8.797], [10.424, 3.722, 15.082], [9.313, 3.967, 10.263], [5.179, 4.834, 11.59], [10.433, 10.126, 8.472], [4.426, 10.106, 10.561], [8.79, 1.073, 9.734], [10.338, 7.712, 11.585], [3.305, 1.74, 9.59], [7.601, 7.446, 9.169], [9.747, 3.645, 5.293], [7.304, 3.575, 8.386], [9.928, 2.061, 5.673], [5.858, 6.155, 12.163], [1.886, 6.449, 12.8], [4.35, 5.27, 8.702], [6.373, 3.944, 7.092], [3.306, 10.06, 13.137], [0.784, 9.171, 7.46], [3.167, 4.187, 8.582], [2.24, 4.848, 12.761], [0.973, 4.145, 12.047], [6.188, 0.344, 5.563], [8.029, 0.079, 7.408], [1.421, 7.861, 8.146], [0.171, 3.319, 10.91], [2.064, 2.247, 7.334], [4.922, 0.519, 7.915], [6.239, 1.972, 11.663], [10.311, 8.581, 6.323], [8.949, 4.845, 6.074], [3.718, 6.763, 8.781], [1.404, 6.112, 10.139], [7.978, 7.792, 12.551], [8.536, 4.516, 8.957], [4.644, 0.826, 9.504], [1.906, 10.106, 6.777], [2.13, 1.106, 6.2], [9.052, 0.984, 11.338], [5.07, 1.144, 6.415], [5.334, 5.141, 7.433], [4.607, 9.997, 12.199], [5.509, 8.725, 12.642], [5.878, 1.711, 10.108], [7.899, 5.92, 9.504], [7.746, 10.481, 5.802], [3.649, 1.097, 5.617], [9.071, 6.394, 5.569], [5.248, 4.942, 9.987], [5.946, 3.502, 12.088], [9.815, 1.931, 7.302], [0.899, 1.515, 5.202], [5.422, 0.91, 12.583], [9.45, 4.824, 7.631], [9.256, 0.728, 8.241], [8.181, 7.773, 7.729], [7.981, 8.925, 5.363], [3.612, 4.656, 11.957], [7.78, 1.692, 12.046], [8.751, 1.072, 5.085], [1.314, 7.146, 11.446], [6.861, 8.446, 10.031], [1.051, 3.036, 9.612], [8.113, 5.279, 15.783], [6.948, 9.214, 23.486], [5.116, 7.625, 18.608], [8.698, 6.63, 22.387], [5.196, 1.378, 22.384], [3.221, 5.056, 19.776], [5.196, 6.628, 22.388], [2.508, 4.306, 14.269], [7.075, 5.087, 19.751], [10.451, 6.537, 18.337], [8.528, 2.358, 18.638], [7.042, 0.948, 18.272], [1.695, 0.009, 23.855], [8.636, 6.427, 20.19], [10.451, 5.221, 21.907], [1.642, 6.39, 20.259], [10.447, 9.217, 23.486], [1.696, 6.628, 22.391], [10.443, 10.471, 21.902], [1.769, 1.169, 20.208], [3.798, 3.42, 18.794], [3.445, 10.466, 21.9], [10.447, 3.965, 23.488], [6.948, 2.491, 22.096], [1.694, 2.815, 23.912], [5.19, 6.061, 20.126], [8.726, 7.797, 18.456], [10.059, 10.399, 15.854], [8.767, 9.157, 19.995], [8.698, 8.066, 23.913], [1.461, 3.873, 19.688], [5.196, 0.007, 23.857], [6.915, 10.154, 19.828], [10.448, 7.747, 22.096], [10.457, 1.508, 18.4], [6.863, 8.705, 18.403], [8.695, 0.007, 23.861], [3.458, 10.191, 19.808], [8.698, 1.379, 22.386], [3.447, 9.214, 23.485], [10.456, 10.379, 19.742], [1.696, 8.068, 23.915], [5.197, 1.071, 20.177], [8.751, 3.853, 20.079], [6.949, 10.464, 21.901], [3.446, 7.741, 22.099], [3.483, 8.807, 18.274], [1.636, 9.138, 19.976], [5.229, 7.423, 16.598], [5.228, 2.047, 18.169], [10.446, 2.499, 22.093], [1.909, 2.302, 18.415], [10.433, 9.073, 18.129], [6.948, 7.741, 22.097], [8.694, 5.257, 23.858], [1.647, 7.789, 18.428], [8.674, 1.132, 20.272], [9.647, 4.102, 17.819], [5.197, 2.815, 23.91], [3.443, 5.214, 21.905], [10.372, 5.119, 19.746], [6.651, 3.468, 18.689], [6.944, 5.215, 21.902], [3.446, 2.492, 22.097], [5.195, 5.256, 23.86], [3.445, 3.963, 23.488], [8.698, 2.816, 23.914], [1.694, 1.38, 22.383], [10.091, 8.477, 14.049], [5.197, 8.066, 23.911], [6.947, 3.963, 23.486], [1.696, 5.258, 23.867], [10.208, 8.818, 15.84], [5.428, 4.944, 15.881], [3.148, 6.28, 15.849], [5.149, 9.004, 20.172], [8.785, 8.036, 16.422], [3.919, 0.752, 14.932], [6.518, 7.007, 14.471], [1.864, 1.934, 16.127], [2.48, 8.828, 14.641], [3.394, 0.951, 18.215], [9.067, 3.991, 16.205], [6.751, 1.582, 14.846], [1.584, 3.485, 15.598], [8.208, 2.564, 16.386], [1.386, 8.038, 16.294], [7.031, 6.222, 18.048], [6.365, 6.227, 16.046], [3.288, 6.332, 18.277], [1.79, 4.256, 17.029], [5.09, 1.899, 16.268]]}, "structure_after_r2SCAN": {"cell_angstrom": [10.5, 10.5, 29.0], "elements": "Si O Si Si Si O O O O Si O O Si O O O O O Si O O Si O O Si Si O Si O Si O O O O Si O O Si O Si O O O Si Si O Si Si Si O Si O O O Si O O O O O O O O Si O O O O O Si O O O Hf Hf Hf Hf Hf Hf O Hf O Hf O O O O O Hf Hf O O O O Hf O O O Hf O O O O O Hf O O O O Hf Hf Hf Hf O O O O O O O O Hf O Hf O O O Hf O O O O Hf O O O O Hf O Hf O O Hf O V O Ag O O Ag O O Ag O V Ag V O O O V O O O", "tags": "11110110001110111110001100100110001001000111100100111100011001000011011112122121111121212221122221111212121121221211221111211221112211222222122211111111111111111111", "positions_angstrom": [[9.092, 8.542, 12.474], [9.128, 10.008, 11.794], [6.166, 7.469, 12.759], [2.286, 7.258, 9.349], [8.864, 7.868, 6.244], [10.299, 1.89, 11.618], [2.22, 8.228, 10.698], [5.533, 2.681, 6.582], [7.373, 4.471, 5.942], [2.384, 2.802, 8.797], [9.844, 4.352, 14.856], [9.273, 3.942, 10.241], [5.062, 4.729, 11.62], [10.433, 10.126, 8.472], [4.222, 10.106, 10.458], [8.749, 1.128, 9.695], [10.171, 7.659, 11.623], [3.324, 1.795, 9.599], [7.358, 7.345, 9.015], [9.747, 3.645, 5.293], [7.304, 3.575, 8.386], [9.928, 2.061, 5.673], [5.802, 5.957, 12.325], [1.763, 6.482, 12.77], [4.35, 5.27, 8.702], [6.373, 3.944, 7.092], [3.107, 10.204, 13.03], [0.784, 9.171, 7.46], [3.167, 4.187, 8.582], [2.095, 4.876, 12.708], [0.834, 4.191, 11.986], [6.188, 0.344, 5.563], [8.029, 0.079, 7.408], [1.421, 7.861, 8.146], [0.122, 3.287, 10.872], [2.064, 2.247, 7.334], [4.922, 0.519, 7.915], [6.173, 1.848, 11.695], [10.311, 8.581, 6.323], [8.949, 4.845, 6.074], [3.718, 6.763, 8.781], [1.338, 6.13, 10.118], [7.647, 7.874, 12.243], [8.523, 4.52, 8.947], [4.61, 0.824, 9.48], [1.906, 10.106, 6.777], [2.13, 1.106, 6.2], [8.981, 1.015, 11.299], [5.07, 1.144, 6.415], [5.334, 5.141, 7.433], [4.376, 9.95, 12.08], [5.02, 8.492, 12.305], [5.88, 1.605, 10.121], [7.871, 5.915, 9.481], [7.746, 10.481, 5.802], [3.649, 1.097, 5.617], [9.071, 6.394, 5.569], [5.205, 4.919, 10.022], [5.7, 3.333, 12.116], [9.815, 1.931, 7.302], [0.899, 1.515, 5.202], [5.442, 0.657, 12.527], [9.45, 4.824, 7.631], [9.256, 0.728, 8.241], [8.181, 7.773, 7.729], [7.981, 8.925, 5.363], [3.475, 4.653, 11.935], [7.743, 1.742, 12.028], [8.751, 1.072, 5.085], [1.172, 7.168, 11.415], [6.282, 8.178, 9.67], [1.035, 3.02, 9.594], [7.564, 5.846, 15.695], [6.115, 9.844, 23.276], [4.284, 8.257, 18.358], [7.865, 7.26, 22.177], [4.362, 2.009, 22.174], [2.417, 5.683, 19.563], [4.363, 7.258, 22.178], [2.203, 4.308, 14.219], [6.266, 5.697, 19.559], [9.639, 7.162, 18.12], [7.746, 2.991, 18.448], [6.265, 1.55, 18.047], [0.862, 0.639, 23.645], [7.82, 7.055, 19.992], [9.618, 5.852, 21.698], [0.825, 7.026, 20.047], [9.614, 9.847, 23.277], [0.863, 7.259, 22.181], [9.61, 11.101, 21.692], [0.95, 1.787, 20.02], [3.033, 4.048, 18.636], [2.611, 11.096, 21.69], [9.614, 4.595, 23.278], [6.114, 3.122, 21.886], [0.861, 3.445, 23.702], [4.38, 6.703, 19.889], [7.912, 8.405, 18.271], [9.162, 10.861, 15.324], [7.952, 9.777, 19.786], [7.865, 8.696, 23.704], [0.669, 4.517, 19.487], [4.363, 0.637, 23.647], [6.097, 10.77, 19.619], [9.614, 8.377, 21.886], [9.642, 2.086, 18.238], [6.044, 9.314, 18.186], [7.861, 0.638, 23.651], [2.644, 10.814, 19.602], [7.865, 2.009, 22.176], [2.614, 9.845, 23.275], [9.633, 10.986, 19.533], [0.863, 8.699, 23.705], [4.404, 1.693, 19.958], [7.947, 4.496, 19.865], [6.115, 11.095, 21.691], [2.613, 8.371, 21.889], [2.684, 9.44, 18.047], [0.816, 9.766, 19.742], [4.5, 7.92, 16.36], [4.435, 2.666, 17.962], [9.613, 3.129, 21.884], [1.094, 2.916, 18.243], [9.603, 9.707, 17.861], [6.114, 8.372, 21.887], [7.86, 5.887, 23.648], [0.844, 8.409, 18.213], [7.832, 1.754, 20.07], [9.045, 4.652, 17.658], [4.364, 3.445, 23.701], [2.61, 5.844, 21.695], [9.577, 5.748, 19.535], [5.86, 4.083, 18.49], [6.111, 5.846, 21.693], [2.612, 3.122, 21.887], [4.361, 5.886, 23.651], [2.612, 4.594, 23.278], [7.865, 3.446, 23.704], [0.861, 2.011, 22.173], [9.529, 8.562, 14.012], [4.364, 8.696, 23.701], [6.114, 4.593, 23.276], [0.863, 5.888, 23.657], [9.422, 9.319, 15.674], [4.905, 5.475, 15.643], [2.457, 6.779, 15.627], [4.328, 9.621, 19.951], [7.949, 8.63, 16.233], [3.651, 1.131, 14.622], [6.179, 7.53, 14.37], [0.943, 2.383, 16.084], [1.934, 9.355, 14.578], [2.596, 1.592, 18.041], [8.492, 4.541, 16.026], [6.444, 1.25, 15.386], [0.942, 3.892, 15.422], [7.576, 3.142, 16.243], [0.655, 8.701, 16.129], [6.329, 6.804, 17.841], [5.765, 6.778, 15.913], [2.46, 6.956, 18.05], [1.216, 4.76, 16.795], [4.419, 2.387, 16.072]]}, "run_times": ["melt and quench of 2 cells with the learned potential PET-MAD, 64 runs (164 atoms): 2,254 to 5,257 s each on 4 vCPUs (AMD EPYC, Intel Xeon).", "r²SCAN relaxation, 126 runs (164 atoms): 85 to 1,202 s each on 16 vCPUs (AMD EPYC, Intel Xeon).", "HSE06 single point, 4 runs (164 atoms): 884 to 1,703 s each on 16 vCPUs (Intel Xeon)."]}